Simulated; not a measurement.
{"formula": "Cs2RbScF6", "space_group": "Fm-3m", "property": "refractive index and optical absorption", "method": {"name": "r²SCAN by independent particles, moved to HSE06's gap, without excitons, local fields, phonons or spin–orbit coupling", "program": "dft", "known_error": "In our tests on 54 crystals with direct gaps over 1.2 eV, it missed the refractive index measured below the gap by 3% on average, while Abbe numbers were about a quarter too high, and absorption near the edge was often only half the measured."}, "notes": ["The onsets rest on HSE06's gap, which is too narrow in such halides, and leave out excitons, which lower a real edge and so take back part of that error. In our tests on five, that gap lay from 1.5 eV under the measured edge of absorption to 0.3 above it.", "The remaining notes are on the crystal's structure and ground state.", "The gap of a halide in r²SCAN is typically 25 to 35% too narrow, by our tests."], "structure": {"cell": {"a": 9.372}, "sites": [["Cs", "8c", 0.25, 0.25, 0.25], ["Rb", "4a", 0, 0, 0], ["Sc", "4b", 0.5, 0.5, 0.5], ["F", "24e", 0.2847, 0, 0]], "relaxed_in": "r²SCAN", "starting_structure": "a calculated one from the Materials Project"}, "values": {"refractive_index_at_long_wavelengths": 1.49, "electronic_permittivity": 2.22, "refractive_index_at_589_nm": 1.5, "abbe_number": 83, "onset_of_direct_absorption_at_1_per_μm_eV": 8.98, "onset_above_band_gap_eV": 0.16, "onset_of_direct_absorption_at_10_per_μm_eV": 9.31, "direct_absorption_at_589_nm_per_μm": 0, "efficiency_of_an_ideal_solar_cell_0.5_μm_thick_by_direct_absorption_percent": 0.0}, "ground_state": {"method": "r²SCAN", "program": "dft", "energy_above_hull_meV_per_atom": 0, "magnetic_order": "none"}, "notes_on_the_results": {"notes": ["Every transition is moved up by 1.20 eV, which makes the least direct gap 8.82 eV, as in HSE06. That is also its band gap.", "The transition across r²SCAN's least direct gap, at Γ, is forbidden or nearly so: its Kane energy 2|p|²/m is under 0.01 eV. The first transition at that point whose mean Kane energy is 1 eV or more lies 0.14 eV higher.", "Up to 16 eV, the mean ε₂, smoothed by 0.1 eV, has 5 peaks, of which the lowest in energy and the most prominent are 3.6 at 9.7 eV, 2.6 at 11.8 eV, 2.8 at 12.4 eV and 3.4 at 15.1 eV."]}, "run_times": {"this_property": ["HSE06 single point with band energies (10 atoms, 3×3×3 k-mesh, bands at 3 k-points): 6 s on 16 vCPUs (Intel Xeon).", "r²SCAN single point with independent-particle optics (10 atoms, 5×5×5 k-mesh, 95 bands, k·p interpolation between the k-points): 30 s on 4 vCPUs (AMD EPYC).", "r²SCAN single point with independent-particle optics (10 atoms, 5×5×5 k-mesh, 1 k-point for the optics, 37 empty bands): 6 s on 4 vCPUs (AMD EPYC).", "Together these used 4.0 vCPU-minutes."]}}